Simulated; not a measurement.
{"reaction": "[Cr(H₂O)₆]³⁺ + C₃H₄N₂ ⇌ [Cr(C₃H₄N₂)(H₂O)₅]³⁺ + H₂O", "what": "Binding of C₃H₄N₂, to give Cr(III) with 1 × pyrazole, at a net charge of +3", "ligand": {"name": "pyrazole", "as_a_neutral_molecule": "C₃H₄N₂", "SMILES_without_its_movable_protons,_and_with_its_donors_numbered": "c1cc[n-:1][n:2]1"}, "about": "An equilibrium in water at 25 °C and infinite dilution, of the sort that decides what wet etches, cleans and polishes dissolve and keep in solution. A complex here has one central atom, and is given in its lowest form found, with whatever number of bound waters that has. Ions and ligands are crossed to fill series, so many of these species would really precipitate, polymerise or react further, or form too slowly to be seen, and none of that is considered.", "series": ["Binding of C₃H₄N₂, to give M(III) with 1 × pyrazole, at a net charge of +3", "Binding of L, with a charge of 0, to give Cr(III) with 1 × L, at a net charge of +3", "Binding of C₃H₄N₂, to give Cr(III) with n × pyrazole, at a net charge of +3"], "method": {"solvent": "There are two models of the water, both inside a continuum. The fuller one gives each solute 12 explicit outer waters, beyond any that are bound to its centre. The other has no outer waters. The continuum has no hydrogen bonds, and hydrates small or highly charged ions too weakly, so without outer waters a reaction that neutralises charge is often too favourable by many powers of ten.", "structures": "The learned potential OrbMol-v2, with a cheap continuum and corrections from DFT, searched the number of bound waters, the donors, the protons' places, the shape and the conformation. The lowest forms were then relaxed in B3LYP-D4 by PySCF, in C-PCM water with SMD's radii, with def2-SVP on H to F, def2-TZVP on heavier atoms (less the main groups' f functions), and diffuse functions on N, chalcogens and halogens. They were ranked by their free energy in ωB97M-V, the main method, less 8 kJ/mol for each bound water, which is our estimate of its gain from outer waters. The lowest was given outer waters, as were any close second and any likely form with one or two more bound waters, which may last only among outer ones. The lowest of those was then taken, by that method and the potential's vibrations, or by DFT's own where those were in doubt. It's used in every method. The model with no outer waters uses the form from which that cluster was begun, which needn't be its own lowest. Except under its clusters, a species is described below as it is with no outer waters.", "outer_waters": "The learned potential searched about 250 arrangements of the outer waters on that form, and B3LYP-D4 relaxed the whole of the likeliest cluster in which the solute keeps its protons and ligands. Its vibrations are from one-sided differences of DFT's forces, less the potential's estimate of their anharmonic error. A solute X has the chemical potential of X(H₂O)₁₂, less that of (H₂O)₁₂ at a twelfth of the liquid's concentration. One minimum so stands for the liquid's many arrangements. Bound waters may come off as it relaxes, which leaves more than 12 outer ones, and those further ones are subtracted at water's own chemical potential. The solute's conformation isn't searched again among the waters, so it may keep an inner hydrogen bond that they would really open. A free ligand, or an ion with only water's ligands, usually has the mean of two or three independent searches. Any CCSD(T) value with outer waters is ωB97M-V's, plus what CCSD(T) changes in the reaction without them, in which each proton is for this counted as H₃O⁺ less H₂O. There is none if a species has another form among the waters.", "free_energies": "All methods share the terms for nuclear motion: a rigid rotor with B3LYP-D4's unscaled harmonic vibrations, from differences of its forces, with Grimme's free-rotor entropy for modes under about 100 cm⁻¹. Small imaginary wavenumbers, which waters' nearly free turns often give, count as real. The terms include the spin's multiplicity and the symmetry number, which for a complex and its clusters is that of its donors on the nearest ideal polyhedron, halved if it's chiral and its ligand isn't. A linear complex has the whole molecule's, if that is larger. Other forms, conformers and orbital degeneracy aren't counted. Solutes are at 1 mol/L, and water is the pure liquid.", "energies": "Final energies are single points by PySCF, in the def2-TZVPD basis with density fitting, in SMD's continuum of water at 25 °C, with SMD18's radii for Br and I and at least 2 Å for each metal. Elements past Kr have def2's scalar-relativistic core potentials, and there is no other relativity, no spin–orbit coupling and no counterpoise correction. The second continuum is C-PCM, with 1.2 times the van der Waals radii (1.32 Å for H, and at least 2.4 Å for metals) and no surface tensions. The values in a vacuum are on the same structures. There most ions with two or more negative charges don't bind their last electrons, which only the basis holds in. Open shells are unrestricted. Several fillings of the centre's open shell were tried where its levels lie close.", "water": "With outer waters, a water molecule's chemical potential is the step from (H₂O)₁₂ to (H₂O)₁₃, by the means of about 16 searches of each. Without them, it's that of one molecule in the continuum, at 55.34 mol/L.", "properties": "Charges, spins and Wiberg's bond orders are of ωB97M-V's orbitals in SMD, in intrinsic atomic orbitals that are built on the free atoms' Hartree–Fock orbitals. The frontier levels are that calculation's too, where the lowest empty one is often a diffuse state, and the dipole is about the centre of mass.", "tests": "Of 464 species that were searched again with twice the starts, 13 came out over 14 kJ/mol lower with outer waters, which is 2.5 powers of ten in a constant, and 13 as much higher. The largest fall was 25 kJ/mol. Of 925 searches of outer waters on ions that had several, 1 ended over 25 kJ/mol above their middle one, or the lower of two. Such a stray is left out, but wouldn't be noticed in a complex with a ligand, which nearly always has only one. In 189 reactions with no outer waters, ωB97M-V/def2-QZVPPD was 2.9 kJ/mol from the main method on average (4.2% of their free energies' mean size). In 189 reactions with no outer waters, ωB97M-V by Psi4 was 0.9 kJ/mol from the main method on average (1.3% of their free energies' mean size).", "runs": "The runs below include those on rival forms, whose warnings needn't apply to the forms that are used."}, "results": [{"model": "with 12 outer waters", "equation": "[Cr(H₂O)₆]³⁺ + C₃H₄N₂ ⇌ [Cr(C₃H₄N₂)(H₂O)₅]³⁺ + H₂O", "known_error": "Against 553 binding constants that were measured, or follow from measured constants, ωB97M-V's values with 12 outer waters were 2.5 powers of ten off on average (50% of their mean size), with a mean error of +1.8. The other methods' average misses were: PBE0-D3(BJ) 3.3, r²SCAN-D4 2.9, CCSD(T) 2.5 (on 131). Between like-charged cases that differ only in the ion or the ligand, the 2741 changes were off by 67% of their measured mean size, and 92% of the 1754 of a power of ten or more had the right sign. Within one oxidation state, the 2708 changes were off by 67% of their measured mean size, and 92% of the 1736 of a power of ten or more had the right sign. The check of ωB97M-V, whose marks were 2 powers of ten, 50% and 85%, was missed. For the 270 with a ligand that we class, like this one, as binding by one donor, the mean error was +0.3, with a standard deviation of 1.9. For the 16 with this ion, the mean error was +0.8, with a standard deviation of 3.0. Too few have this case's charges or this ligand to give an error for those.", "scatter": "Independent searches of one solute's outer waters scatter by about 6 kJ/mol, which here is a standard deviation of about 1.3 in the value.", "log₁₀ K of binding": {"ωB97M-V": 4.3, "PBE0-D3(BJ)": 3.8, "r²SCAN-D4": 3.6}, "agreement": "The 3 methods agree in sign, and span 0.7, or 16% of ωB97M-V's value. They share the structures and the model of the water, whose errors aren't in that spread."}, {"model": "with no outer waters", "equation": "[Cr(H₂O)₆]³⁺ + C₃H₄N₂ ⇌ [Cr(C₃H₄N₂)(H₂O)₅]³⁺ + H₂O", "known_error": "Against 553 binding constants that were measured, or follow from measured constants, ωB97M-V's values with no outer waters were 9.3 powers of ten off on average (185% of their mean size), with a mean error of +9.3. The other methods' average misses were: PBE0-D3(BJ) 10.0, r²SCAN-D4 10.1, LC-ωPBE-D3(BJ) 10.4, CCSD(T) 9.1 (on 188). Between like-charged cases that differ only in the ion or the ligand, the 2741 changes were off by 121% of their measured mean size, and 93% of the 1754 of a power of ten or more had the right sign. Within one oxidation state, the 2708 changes were off by 120% of their measured mean size, and 93% of the 1736 of a power of ten or more had the right sign. The check of ωB97M-V, whose marks were 2 powers of ten, 50% and 85%, was missed. For the 270 with a ligand that we class, like this one, as binding by one donor, the mean error was +6.9, with a standard deviation of 5.1. For the 16 with this ion, the mean error was +14.1, with a standard deviation of 9.2. Too few have this case's charges or this ligand to give an error for those.", "log₁₀ K of binding": {"ωB97M-V": 4.0, "PBE0-D3(BJ)": 5.0, "r²SCAN-D4": 4.2, "LC-ωPBE-D3(BJ)": 5.4}, "agreement": "The 4 methods agree in sign, and span 1.4, or 35% of ωB97M-V's value. They share the structures and the model of the water, whose errors aren't in that spread.", "in_another_continuum": {"ωB97M-V in C-PCM": 6.8}}], "free_energy's_parts_kJ_per_mol": {"ωB97M-V energy in a vacuum": -189.0, "ωB97M-V SMD solvation": 152.4, "B3LYP-D4 nuclear motion, with spin and symmetry": 13.8, "total with no outer waters": -22.8, "ωB97M-V change to the model with outer waters": -2.0, "total with 12 outer waters": -24.8}, "species": [{"species": "[Cr(H₂O)₆]³⁺", "spin": "quartet", "spins_tried": ["quartet"], "ωB97M-V_⟨S²⟩": 3.763, "coordination_number": 6, "shape": "octahedral", "bonds_to_the_centre": [{"donor": "H₂O", "B3LYP-D4_lengths_Å": [1.988, 1.991, 1.991, 1.993, 1.995, 1.996], "ωB97M-V_bond_orders": [0.37, 0.37, 0.37, 0.37, 0.36, 0.36]}], "ωB97M-V_charges_e": {"Cr": 1.64, "H₂O, on average": 0.23}, "ωB97M-V_spin_on_the_centre": 2.94, "most_positive_proton": {"on": "O", "ωB97M-V_charge_e": 0.457, "B3LYP-D4_bond_length_Å": 0.974}, "ωB97M-V_levels_eV": {"highest filled": -12.449, "lowest empty": -0.584}, "ωB97M-V_dipole_D": 4.31, "ωB97M-V_SMD_solvation_energy_kJ_per_mol": -1988.0, "B3LYP-D4_zero_point_energy_kJ_per_mol": 400.4, "symmetry_number": 24, "searched": {"relaxations by the learned potential": 264, "constitutions ranked by DFT": 5, "forms that DFT began to relax": 3}, "its_clusters_with_outer_waters": [{"hydrogen_bonds_given_to_the_outer_waters": 12, "hydrogen_bonds_taken_from_them": 3, "ωB97M-V_charge_on_them_e": 1.01, "B3LYP-D4_bonds_to_the_centre_Å": {"H₂O": [1.98, 1.987, 1.99, 2.017, 2.017, 2.024]}, "ωB97M-V_chemical_potential_less_that_with_no_outer_waters_kJ_per_mol": -96.3}, {"hydrogen_bonds_given_to_the_outer_waters": 12, "hydrogen_bonds_taken_from_them": 2, "ωB97M-V_charge_on_them_e": 1.02, "B3LYP-D4_bonds_to_the_centre_Å": {"H₂O": [1.986, 1.995, 1.997, 2.0, 2.007, 2.009]}, "ωB97M-V_chemical_potential_less_that_with_no_outer_waters_kJ_per_mol": -104.4}, {"hydrogen_bonds_given_to_the_outer_waters": 12, "hydrogen_bonds_taken_from_them": 2, "ωB97M-V_charge_on_them_e": 1.03, "B3LYP-D4_bonds_to_the_centre_Å": {"H₂O": [1.986, 1.988, 1.999, 2.001, 2.006, 2.012]}, "ωB97M-V_chemical_potential_less_that_with_no_outer_waters_kJ_per_mol": -103.5}]}, {"species": "C₃H₄N₂", "spin": "singlet", "the_ligands'_movable_protons_are_on": {"ring N": 1}, "most_positive_proton": {"on": "N", "ωB97M-V_charge_e": 0.366, "B3LYP-D4_bond_length_Å": 1.018}, "ωB97M-V_most_negative_donor's_charge_e": -0.34, "ωB97M-V_levels_eV": {"highest filled": -9.419, "lowest empty": 1.356}, "ωB97M-V_dipole_D": 3.29, "ωB97M-V_SMD_solvation_energy_kJ_per_mol": -28.4, "B3LYP-D4_zero_point_energy_kJ_per_mol": 186.8, "symmetry_number": 1, "searched": {"relaxations by the learned potential": 132, "constitutions ranked by DFT": 1, "forms that DFT began to relax": 1}, "its_clusters_with_outer_waters": [{"hydrogen_bonds_given_to_the_outer_waters": 1, "hydrogen_bonds_taken_from_them": 2, "ωB97M-V_charge_on_them_e": -0.06, "ωB97M-V_chemical_potential_less_that_with_no_outer_waters_kJ_per_mol": 16.0}, {"hydrogen_bonds_given_to_the_outer_waters": 1, "hydrogen_bonds_taken_from_them": 2, "ωB97M-V_charge_on_them_e": -0.07, "ωB97M-V_chemical_potential_less_that_with_no_outer_waters_kJ_per_mol": 16.1}, {"hydrogen_bonds_given_to_the_outer_waters": 1, "hydrogen_bonds_taken_from_them": 2, "ωB97M-V_charge_on_them_e": -0.06, "ωB97M-V_chemical_potential_less_that_with_no_outer_waters_kJ_per_mol": 13.5}]}, {"species": "[Cr(C₃H₄N₂)(H₂O)₅]³⁺", "spin": "quartet", "spins_tried": ["quartet"], "ωB97M-V_⟨S²⟩": 3.765, "coordination_number": 6, "shape": "octahedral", "opposite_each_other": ["H₂O and H₂O", "H₂O and H₂O", "H₂O and ring N of C₃H₄N₂"], "bonds_to_the_centre": [{"donor": "ring N of C₃H₄N₂", "B3LYP-D4_lengths_Å": [2.009], "ωB97M-V_bond_orders": [0.46]}, {"donor": "H₂O", "B3LYP-D4_lengths_Å": [1.995, 1.996, 1.999, 2.0, 2.018], "ωB97M-V_bond_orders": [0.36, 0.36, 0.36, 0.36, 0.32]}], "ωB97M-V_charges_e": {"Cr": 1.59, "C₃H₄N₂": 0.31, "H₂O, on average": 0.22}, "ωB97M-V_spin_on_the_centre": 2.95, "the_ligands'_movable_protons_are_on": {"ring N": 1}, "most_positive_proton": {"on": "O", "ωB97M-V_charge_e": 0.458, "B3LYP-D4_bond_length_Å": 0.975}, "ωB97M-V_levels_eV": {"highest filled": -10.186, "lowest empty": -0.487}, "ωB97M-V_dipole_D": 13.98, "ωB97M-V_SMD_solvation_energy_kJ_per_mol": -1833.1, "B3LYP-D4_zero_point_energy_kJ_per_mol": 526.6, "symmetry_number": 4, "searched": {"relaxations by the learned potential": 352, "constitutions ranked by DFT": 12, "forms that DFT began to relax": 4}, "B3LYP-D4_harmonic_wavenumbers_cm⁻¹": "31 67 86 118 124 142 159 162 168 175 188 195 198 205 207 222 254 295 386 408 416 424 433 459 466 485 492 501 585 626 674 725 728 736 752 758 787 906 919 947 967 1059 1076 1136 1208 1286 1387 1443 1530 1555 1581 1589 1591 1593 1596 3270 3280 3289 3570 3699 3703 3704 3708 3714 3773 3778 3779 3783 3787", "B3LYP-D4_atoms_Å": "Cr 0.000 0.000 0.000; C -1.327 -0.927 3.819; C -1.443 -2.214 3.295; C -1.025 -2.106 1.964; N -0.677 -0.833 1.698; N -0.868 -0.135 2.837; H -1.537 -0.523 4.807; H -1.785 -3.107 3.811; H -0.953 -2.865 1.189; O 1.886 -0.359 0.555; O 0.034 1.771 0.928; O -0.020 -1.771 -0.920; O -1.873 0.303 -0.622; O 0.717 0.853 -1.682; H -2.028 1.005 -1.280; H 0.520 0.422 -2.533; H -0.661 -1.908 -1.640; H 0.898 2.207 1.049; H 2.107 -0.402 1.502; H 2.587 0.160 0.120; H -0.669 0.865 2.861; H -0.598 2.455 0.641; H 0.832 -2.143 -1.211; H 0.576 1.809 -1.807; H -2.593 0.357 0.032", "its_clusters_with_outer_waters": [{"hydrogen_bonds_given_to_the_outer_waters": 10, "hydrogen_bonds_taken_from_them": 1, "ωB97M-V_charge_on_them_e": 0.91, "B3LYP-D4_bonds_to_the_centre_Å": {"ring N of C₃H₄N₂": [2.038], "H₂O": [1.984, 1.987, 1.993, 2.001, 2.021]}, "ωB97M-V_chemical_potential_less_that_with_no_outer_waters_kJ_per_mol": -97.3}], "the_first_cluster's_B3LYP-D4_atoms_Å": "Cr 0.000 0.000 0.000; C -1.591 -1.696 3.461; C -1.731 -2.831 2.667; C -1.216 -2.465 1.414; N -0.792 -1.193 1.450; N -1.028 -0.744 2.696; H -1.846 -1.499 4.500; H -2.148 -3.792 2.957; H -1.128 -3.043 0.498; O 1.833 -0.441 0.669; O -0.075 1.491 1.321; O 0.157 -1.534 -1.253; O -1.846 0.335 -0.647; O 0.743 1.246 -1.408; H -1.985 0.961 -1.413; H 0.502 1.012 -2.351; H -0.484 -1.581 -2.016; H 0.758 2.050 1.324; H 2.017 -0.241 1.634; H 2.574 -0.065 0.129; H -0.776 0.216 2.932; H -0.831 2.145 1.200; H 1.075 -1.683 -1.635; H 0.476 2.202 -1.277; H -2.555 0.528 0.023; O -3.722 1.020 1.120; H -4.646 0.905 0.848; H -3.655 0.599 1.993; O -2.320 1.818 -2.797; H -2.415 2.780 -2.727; H -1.516 1.651 -3.338; O 1.968 3.157 1.082; H 1.509 3.581 0.326; H 2.741 2.718 0.691; O 0.049 3.758 -0.898; H -0.109 4.387 -1.618; H -0.790 3.697 -0.386; O -1.402 -1.622 -3.414; H -1.406 -2.441 -3.932; H -2.341 -1.297 -3.384; O 2.315 0.055 3.219; H 1.965 0.927 3.461; H 1.828 -0.569 3.781; O -0.060 0.698 -3.869; H 0.499 0.788 -4.655; H -0.453 -0.209 -3.890; O -3.848 -0.454 -3.357; H -4.381 -0.689 -2.582; H -3.496 0.442 -3.161; O -2.236 5.065 2.913; H -1.456 5.082 3.489; H -2.318 5.976 2.588; O -1.998 3.232 0.900; H -2.775 2.637 0.948; H -2.099 3.894 1.628; O 2.598 -1.873 -2.209; H 3.050 -1.030 -1.986; H 2.623 -1.930 -3.177; O 3.434 0.581 -1.216; H 2.667 1.138 -1.462; H 4.215 1.155 -1.203"}], "run_times": ["a search by a learned potential (OrbMol-v2, with a cheap continuum), with single points by B3LYP-D4 in C-PCM water in PySCF, 3 runs (3 to 19 atoms): 18 to 192 s each on 8 vCPUs (AMD EPYC).", "relaxation of the likeliest forms by B3LYP-D4 in C-PCM water, in PySCF (19 atoms): 407 s on 8 vCPUs (AMD EPYC).", "a search by a learned potential (OrbMol-v2, with a cheap continuum), with single points and forces by B3LYP-D4 in C-PCM water in PySCF, 3 runs (19 to 25 atoms): 285 to 724 s each on 8 vCPUs (AMD EPYC).", "relaxation of the likeliest forms by B3LYP-D4 in C-PCM water, in PySCF, 2 runs (3 to 9 atoms): 17 to 26 s each on 4 vCPUs (AMD EPYC).", "vibrations by B3LYP-D4 in C-PCM water, in PySCF, 2 runs (3 to 9 atoms): 5 to 80 s each on 4 vCPUs (AMD EPYC, Intel Xeon).", "def2-TZVPD single points in PySCF, in four functionals in SMD water, and in ωB97M-V also in C-PCM and a vacuum, 8 runs (3 to 25 atoms): 11 to 1,467 s each on 4 vCPUs (AMD EPYC, Intel Xeon).", "vibrations by B3LYP-D4 in C-PCM water, in PySCF, 2 runs (19 to 25 atoms): 349 to 1,601 s each on 16 vCPUs (AMD EPYC).", "a search of outer waters by a learned potential (OrbMol-v2, with a cheap continuum), 7 runs (45 to 61 atoms): 605 to 1,150 s each on 32 vCPUs (AMD EPYC, Intel Xeon).", "relaxation with outer waters by B3LYP-D4 in C-PCM water, in PySCF, 6 runs (45 to 55 atoms): 387 to 1,339 s each on 16 vCPUs (AMD EPYC, Intel Xeon).", "vibrations with outer waters by B3LYP-D4 in C-PCM water, in PySCF, 17 runs (45 to 61 atoms): 1,292 to 2,544 s each on 32 vCPUs (AMD EPYC, Intel Xeon).", "def2-TZVPD single points in PySCF, in three functionals in SMD water, 6 runs (45 to 55 atoms): 629 to 2,023 s each on 16 vCPUs (AMD EPYC, Intel Xeon).", "relaxation of the likeliest forms by B3LYP-D4 in C-PCM water, in PySCF (25 atoms): 331 s on 16 vCPUs (AMD EPYC).", "relaxation with outer waters by B3LYP-D4 in C-PCM water, in PySCF (61 atoms): 1,160 s on 32 vCPUs (AMD EPYC).", "def2-TZVPD single points in PySCF, in three functionals in SMD water (61 atoms): 1,531 s on 32 vCPUs (AMD EPYC)."]}